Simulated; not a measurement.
{"formula": "As2Se3", "space_group": "P2_1/c", "property": "band gap's change with temperature", "method": {"name": "the non-adiabatic theory of Allen, Heine and Cardona, with r²SCAN's electrons and harmonic phonons from displaced atoms in a supercell", "program": "VASP 6.6.1, with our DFT code for the Born charges and the electronic permittivity; UPET 0.3.1 for the learned potentials; phonopy 4.13.0 to test the phonons; and our own scripts for the force constants, the longest polar waves and Fröhlich's estimate", "known_error": "In our tests on tetrahedral group IV, III–V and II–VI semiconductors, 12 slopes near 300 K were typically 12% off measurement, mostly too gentle, and 15 zero-point shifts 40% off (most against the values in Miglio et al., arXiv:2011.12765), mostly too large in size, but other crystals may err far more: in LiH the method missed nearly all of the gap's measured fall from 0 to 300 K."}, "notes": ["Each shift, and each change of the cell, is from the static crystal, whose atoms are at rest. A band edge's shift is positive upward in energy. The edges' wave vectors are the ground state's, and a real or warm crystal may order its valleys otherwise. Excitons, spin–orbit coupling and the phonons' anharmonicity are left out.", "The phonons were calculated in one supercell, of 120 atoms and with one wave vector for its electrons, and interpolated to a mesh of 20×8×6, with a correction for longer polar waves.", "The vibrations are calculated without rVV10, in the cell that was relaxed with it.", "In our tests on layered HfS₂ and MoSe₂, the gap's fall from 0 to 300 K at a fixed lattice was a fifth and a half of the measured one (PMC9502516 and PMC8978178), and the expansion made both misses larger.", "Fröhlich's binding, αħω, is what the field of the polar phonons alone would give a carrier at its band edge, and is only for comparison. Its mass is the square of the mean of √m over directions and over the edge's bands, a polar phonon's energy from the edge.", "A band edge's k is in the reciprocal vectors of the cell that is given.", "The remaining notes are on the crystal's structure and ground state.", "The gap in r²SCAN+rVV10 is typically 20 to 30% too narrow, by our tests."], "caution": "Some of these results are doubtful; see the notes after them.", "values": {"slope_at_300_K_meV_per_K": null, "zero_point_shift_meV": null, "shift_at_300_K_meV": null, "change_from_0_to_300_K_meV": null, "band_gap_at_300_K_in_r²SCAN+rVV10_eV": null, "by_vibrations_at_a_fixed_lattice": {"slope_at_300_K_meV_per_K": -0.74, "zero_point_shift_meV": -93, "shift_at_300_K_meV": -260}, "valence_edge_at_a_fixed_lattice": {"at": "the zone-boundary point k = (0.5, 0, 0)", "slope_at_300_K_meV_per_K": 0.27, "zero_point_shift_meV": 31, "shift_at_300_K_meV": 93}, "conduction_edge_at_a_fixed_lattice": {"at": "a point near k = (0.12, 0.3, −0.37)", "slope_at_300_K_meV_per_K": -0.48, "zero_point_shift_meV": -63, "shift_at_300_K_meV": -166}, "frohlich_coupling": {"hole": 0.64, "electron": 0.55}, "frohlich_binding_meV": {"hole": 13, "electron": 12}, "frohlich_mass_m_e": {"hole": 1.1, "electron": 0.86}, "mean_electronic_permittivity": 9.0, "mean_static_permittivity": 11.4, "mean_polar_phonon_meV": 21, "mean_phonon_meV": 18, "rms_displacement_along_one_axis_pm": {"As": {"0 K": 4.7, "300 K": 12.9}, "Se": {"0 K": 4.9, "300 K": 13.6}}}, "measured": ["The measured band gap is 1.99 eV, an indirect gap, at 10 K, by electroabsorption, on a single crystal, taken here to be of the form with space group P2_1/c (Althaus and co-authors).", "A measured gap includes the effects of vibrations and of spin–orbit coupling, which usually narrow it, and an optical one is lower again by the exciton's binding. Where the gap is indirect, a value that isn't said to be direct or indirect may be the lowest direct gap.", "Measured on As2Se3 (phase not stated): electronic permittivity 8.8 (along c, 300 K).", "Measured on As2Se3 (phase not stated): electronic permittivity 10.5 (along a, 300 K).", "Measured on As2Se3 (amorphous): static permittivity 10.2.", "Measured on As2Se3 (amorphous): static permittivity 12.25."], "structure": {"cell": {"a": 4.327, "b": 10.001, "c": 12.799, "beta": 109.23}, "sites": [["As", "4e", 0.1074, 0.1756, 0.4892], ["As", "4e", 0.374, 0.1972, 0.7646], ["Se", "4e", 0.1291, 0.6195, 0.5972], ["Se", "4e", 0.3164, 0.0914, 0.3468], ["Se", "4e", 0.4409, 0.7022, 0.3782]], "relaxed_in": "r²SCAN+rVV10", "starting_structure": "a measured one from the Crystallography Open Database"}, "ground_state": {"method": "r²SCAN+rVV10", "program": "our DFT code", "energy_above_hull_meV_per_atom": 0, "band_gap_eV": 1.5, "magnetic_order": "none"}, "notes_on_the_results": {"notes": ["The thermal expansion is left out, since in the learned potential PET-OMAD, which relaxes the structure in place of DFT, some modes change so steeply with strain that the approximation fails by 300 K, as it does near a soft mode or in a very anharmonic crystal.", "Taken at face value it gives a mean linear coefficient of 15.0 × 10⁻⁶/K.", "Without the expansion there are no totals, and the values at a fixed lattice aren't those of a real crystal.", "Halving that mesh moves the shifts at 0 and 300 K by 8 and 1 meV, and the slope by 0.04 meV/K.", "The conduction edge's shift was taken 0.04 Å⁻¹ from it, at the nearest point that the sums' meshes hold, which makes it less sure.", "In VASP's runs for the vibrations, the gap between the wave vectors of the ground state's edges is 1.52 eV before any shift.", "The learned potential has no dispersion forces, which layers, chains and molecules need, and that may be why its expansion fails.", "The modes that slide and bend the layers are therefore rough, and so is the slope, which they feed."]}, "run_times": {"this_property": ["Our DFT code, r²SCAN single point (20 atoms, 45 k-points): 24 s on 4 vCPUs (AMD EPYC).", "Our DFT code, r²SCAN DFPT permittivity and Born charges with their ground state (20 atoms, 45 k-points, 140-point k-mesh for the density and further k-points of its own for the field's response): 11 s on one H100 GPU.", "The learned potential PET-OMAD, relaxation, and quasi-harmonic phonons in supercells (20-atom unit cell): 1.9 min on 16 vCPUs (AMD EPYC).", "Our DFT code, r²SCAN+rVV10 single point with band energies (20 atoms, 20 k-points, bands at 1 k-point): 18 s on 4 vCPUs (AMD EPYC)."]}}